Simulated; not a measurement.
{"formula": "Y(HF)(BF4)2F", "space_group": "P2_1/m", "property": "relaxed structure and formation energy", "method": {"name": "r²SCAN", "program": "dft", "known_error": "On oxides and halides in our tests, it missed measured formation enthalpies by 0.07 eV per atom and volumes by 1% on average. Its competing phases and elements may have used any of our builds. Put on one zero, their energies agreed within 0.13 meV per atom in nine of ten, but about one magnetic run in fifty ended in another state."}, "notes": ["A learned potential took the relaxation's first steps, and DFT finished it. No distortion of lower symmetry was looked for, except any that an order of spins or orbitals brings, so the crystal may be unstable against one.", "The hull is built from a list of measured and predicted phases of these elements, in the same method. Most of those were relaxed by a learned potential and then loosely by DFT, which in a few left the potential's cell as it was.", "In our tests the cohesive energies of 22 transition metals missed by 0.4 eV per atom on average, and a compound carries its elements' errors in proportion.", "A label such as B1 counts that element's sites, in the structure's order.", "Our list of phases has no other structure of this formula, so none was compared.", "The gap of a halide in r²SCAN is typically 25 to 35% too narrow, by our tests."], "structure": {"cell": {"a": 6.956, "b": 5.666, "c": 8.599, "beta": 113.27}, "sites": [["Y", "2e", 0.2281, 0.25, 0.154], ["B", "2e", 0.4226, 0.25, 0.8104], ["B", "2e", 0.7405, 0.25, 0.5506], ["H", "2e", 0.9393, 0.25, 0.3522], ["F", "2a", 0, 0, 0], ["F", "2e", 0.2743, 0.25, 0.8841], ["F", "2e", 0.3317, 0.25, 0.639], ["F", "2e", 0.5662, 0.25, 0.3974], ["F", "2e", 0.922, 0.25, 0.5197], ["F", "2e", 0.9398, 0.25, 0.2404], ["F", "4f", 0.2613, 0.5491, 0.3541], ["F", "4f", 0.4466, 0.5481, 0.13]], "relaxed_in": "r²SCAN", "before_relaxation": {"source": "a guess, made by putting other elements into another crystal's structure, and relaxing or resizing it with learned potentials", "space_group": "P2_1/m", "cell": {"a": 6.964, "b": 5.693, "c": 8.62, "beta": 112.97}, "sites": [["Y", "2e", 0.2277, 0.25, 0.1532], ["B", "2e", 0.4197, 0.25, 0.8112], ["B", "2e", 0.7368, 0.25, 0.5512], ["H", "2e", 0.9391, 0.25, 0.3533], ["F", "2a", 0, 0, 0], ["F", "2e", 0.2758, 0.25, 0.89], ["F", "2e", 0.3214, 0.25, 0.6411], ["F", "2e", 0.5625, 0.25, 0.3998], ["F", "2e", 0.9164, 0.25, 0.5177], ["F", "2e", 0.947, 0.25, 0.2443], ["F", "4f", 0.2634, 0.5505, 0.3531], ["F", "4f", 0.4506, 0.5488, 0.1333]]}}, "values": {"formation_energy_eV_per_atom": -3.274, "energy_above_hull_meV_per_atom": 0, "cohesive_energy_eV_per_atom": 5.25, "band_gap_eV": 8.69, "gap_is_direct": true, "least_direct_gap_eV": 8.69, "density_g_per_cm3": 3.22, "volume_Å3_per_atom": 11.12, "magnetic_order": "none", "dimensions_of_bonding": 3, "is_polar": false, "nearest_neighbours_Å": {"H–F": 0.96, "B–F": 1.35, "Y–F": 2.15}, "neighbours": {"Y": "9 F at 2.15 to 2.47 Å", "B1 and B2": "4 F at 1.35 to 1.42 Å", "H": "1 F at 0.96 Å, facing 1 F at 1.49 Å (F–H···F 176°)", "F1": "2 Y at 2.15 Å (180° apart)", "F2, F4, F7 and F8": "1 B at 1.39 to 1.42 Å and 1 Y at 2.34 to 2.47 Å", "F3 and F5": "1 B at 1.35 to 1.39 Å", "F6": "1 H at 0.96 Å and 1 Y at 2.40 Å"}, "lowest_mixture_of_other_formulas": [{"formula": "Y(BF4)3", "space_group": "Fm-3c", "share_of_atoms": 0.762, "formation_energy_eV_per_atom": -3.385, "structure_is_by_analogy": true}, {"formula": "HF", "space_group": "Cmc2_1", "share_of_atoms": 0.143, "formation_energy_eV_per_atom": -1.647, "structure_is_from": "our own calculations"}, {"formula": "YF3", "space_group": "Pnma", "share_of_atoms": 0.095, "formation_energy_eV_per_atom": -4.486, "structure_is_from": "the Materials Project"}], "energy_above_that_mixture_meV_per_atom": -32}, "notes_on_the_results": {"notes": ["Through its 9 F, Y shares corners with 2 Y and 6 B. Through its 4 F, each B shares corners with 3 Y.", "The formation energy is relative to hcp Y (ferromagnetic in r²SCAN, unlike the real metal; the moments lower that metal by about 40 meV per Y atom), α-rhombohedral B, H₂ molecules and F₂ molecules.", "The relaxed crystal is itself among the listed phases, one built by analogy with a form of NdB₂HF₁₀.", "No moments survive from a start with parallel spins.", "The band gap is direct, at the zone-boundary point k = (0.5, 0, 0). The valence bands are as high at the zone-boundary point k = (0, 0, 0.5), to within 0.01 eV. Here k is in the reciprocal axes of the conventional cell."]}, "run_times": {"relaxation_and_ground_state": ["The learned potential PET-MAD, first guess at the structure, which DFT may not use (28 atoms): 13 s on 4 vCPUs (AMD EPYC).", "r²SCAN single point, 2 runs (28 atoms): 7 s (144 k-points) and 8 s (36 k-points, spin-polarised) on 16 vCPUs.", "r²SCAN relaxation (28 atoms, 36 k-points, 5 steps): 10 s on 16 vCPUs (AMD EPYC).", "r²SCAN single point with band energies, 2 runs (28 atoms, 36 k-points): 12 s (bands at 54 k-points) and 21 s (bands at 94 k-points) on 16 vCPUs (Intel Xeon).", "r²SCAN single point with band energies (28 atoms, 36 k-points, bands at 10 k-points): 19 s on 4 vCPUs (Intel Xeon).", "Together these used 18 vCPU-minutes."]}}